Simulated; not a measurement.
{"formula": "Ag2CdGeTeSe3", "space_group": "Cm", "property": "point defect", "of": {"defect": "Ag vacancy"}, "method": {"name": "HSE06 supercell at one k-point, with the atoms held where r²SCAN+rVV10 left them after a search in PBEsol, and corrected for its size", "program": "VASP 6.6.1, with our DFT code for the band gap and the permittivities, and pydefect 0.10.1 for the correction", "known_error": "This sort of defect wasn't checked systematically, but donors' levels deeper than 0.1 eV were 0.3 eV from measured ones on average, and anion vacancies' 0.5 eV."}, "notes": ["A shallow level's depth isn't the hybrid's own, since the model takes its mass and permittivity from the study in r²SCAN.", "The remaining notes are on the crystal's structure and ground state.", "r²SCAN+rVV10 puts Cu's and Ag's filled d levels too high, so such a compound's gap is typically 0.6 to 1.1 eV too narrow, and can close."], "caution": "Some of these results are doubtful; see the notes after them.", "structure": {"cell": {"a": 8.529, "b": 8.358, "c": 7.38, "beta": 124.12}, "sites": [["Ag", "4b", 0, 0.2287, 0], ["Cd", "2a", 0.4705, 0, 0.4801], ["Ge", "2a", 0.9653, 0, 0.4816], ["Te", "2a", 0.3313, 0, 0.7476], ["Se", "2a", 0.8499, 0, 0.7087], ["Se", "4b", 0.3644, 0.2721, 0.2451]], "relaxed_in": "r²SCAN+rVV10", "starting_structure": "a calculated one from the Open Quantum Materials Database"}, "values": {"host_band_gap_eV": 0.7, "stable_charges": [0, -1], "transition_levels": [{"charges": "0/-1", "above_valence_band_eV": 0.03, "below_conduction_band_eV": 0.66, "kind": "shallow acceptor"}]}, "ground_state": {"method": "r²SCAN+rVV10", "program": "our DFT code", "energy_above_hull_meV_per_atom": 40, "magnetic_order": "none"}, "notes_on_the_results": {"notes": ["Charges from +1 to −1 were calculated, in a supercell of 48 atoms whose images lie 11.2 Å apart. There, at one mean-value k-point, away from Γ, VASP relaxed six defect structures with PBEsol, and then, with r²SCAN+rVV10, the best at each charge that the defect held. A relaxation stops, often at its first step in the second functional, once it is predicted to gain under 4 meV more in the first or 8 meV in the second, and that gain is counted. One that runs out of steps may have up to 50 meV left. The size correction (after Kumagai and Oba) uses a static permittivity of 10.6 to 11.8 by axis, from our DFT code's perturbation theory with r²SCAN. That functional gives this crystal a direct gap of only 0.20 eV, so the permittivity is a rough one, from a coarse k-mesh that avoids the points of high symmetry.", "VASP then ran HSE06 on two of the defect's structures and on the perfect cell, with the atoms held. Those are the states that were stable in r²SCAN or might become so, and the hybrid hasn't tested any other charge. The valence-band top is the perfect cell's highest level, moved by r²SCAN's step from its k-point to the true top, and the gap of 0.7 eV is HSE06's by our DFT code. These values leave out spin–orbit coupling, which narrows the ground state's gap by 0.05 eV.", "As the Fermi level rises through the gap, the defect's charge goes from 0 to −1. (0/−1) is shallow: no deeper state of its hole was found, and a hydrogen-like model with a calculated band mass of 0.31 free-electron masses binds it by roughly 0.034 eV. No positive state was found to be stable in the gap.", "Counting from the valence-band top, the study from r²SCAN+rVV10's energies, in the same gap, has (0/−1) shallow, about 0.034 eV from the valence-band top by a hydrogen-like model.", "At a charge of −1, its 3 nearest Se (at first 2.60 to 2.64 Å away) move about 0.25 Å inwards, and its nearest Te (at first 2.77 Å away) moves about 0.25 Å inwards.", "In HSE06 some of the charge is in a band at a charge of 0, so that state is left out.", "These further numbers aren't settled. A state at a charge of 0 isn't counted, since some of the charge is in a band. If it is counted, then by HSE06's own states, at 0 and −1, (0/−1) lies 0.02 eV above the valence-band top. The energy of so spread a hole depends on the cell. At its one k-point, the perfect crystal's highest filled level lies 0.18 eV below the valence-band top, and the hole gains up to 0.10 eV by exchange with itself."]}, "run_times": {"this_property": ["Our DFT code, r²SCAN single point, 2 runs (8 atoms): 15 s (45 k-points) and 33 s (180 k-points) on 4 vCPUs (Intel Xeon).", "Our DFT code, r²SCAN single point with band energies (8 atoms, 96 k-points, bands at 194 k-points): 19 s on 16 vCPUs (AMD EPYC).", "Our DFT code, r²SCAN single point with band energies, 3 runs (8 atoms): from 17 s (96 k-points, bands at 5 k-points) to 20 s (100 k-points, bands at 4 k-points) on 4 vCPUs, summing to 56 s.", "Our DFT code, HSE06 single point with band energies, 2 runs (8 atoms, 75 k-points): 2.3 min (bands at 1 k-point) and 3.0 min (bands at 5 k-points) on 16 vCPUs (AMD EPYC).", "Our DFT code, HSE06 single point (8 atoms, 75 k-points): 2.0 min on 16 vCPUs (AMD EPYC).", "Our DFT code, r²SCAN DFPT permittivity and Born charges with their ground state (8 atoms, 36 k-points): 2.0 min on 16 vCPUs (AMD EPYC).", "Our DFT code, r²SCAN DFPT Γ-point phonons with their ground state (8 atoms, 36 k-points): 11 min on 16 vCPUs (AMD EPYC).", "pydefect, finite-size charge corrections, 6 runs: 2 to 3 s each on 4 vCPUs (AMD EPYC), summing to 14 s.", "Its runs, timed or not, include those on the perfect crystal, and the semilocal search for the defect's structures."]}}